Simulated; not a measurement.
{"formula": "Te", "space_group": "P3_121", "property": "point defect", "of": {"defect": "Se on Te's site"}, "method": {"name": "DD-RSH-CAM supercell at one k-point, with the atoms relaxed from where r²SCAN+rVV10 left them after a search in PBEsol, and corrected for its size, with r²SCAN+rVV10's changes of energy in a larger supercell of 117 atoms", "program": "VASP 6.6.1, with our DFT code for the band gap and the permittivities, and pydefect 0.10.1 for the correction", "known_error": "This sort of defect wasn't checked systematically, but donors' levels deeper than 0.1 eV were 0.4 eV from measured ones on average, and anion vacancies' 0.2 eV; those tests had no larger supercell and no relaxation in the hybrid."}, "notes": ["Only the nearest neighbours are listed, so longer bonds may be left out.", "The remaining notes are on the crystal's structure and ground state.", "The ground state's two gaps alone don't show whether spin–orbit coupling has inverted the bands.", "With spin–orbit coupling a gap in r²SCAN+rVV10 is usually too narrow, unless the bands are inverted, so it needn't be nearer the real one than the gap without."], "caution": "Some of these results are doubtful; see the notes after them.", "values": {"host_band_gap_eV": 0.45, "stable_charges": [0], "transition_levels": []}, "structure": {"cell": {"a": 4.466, "c": 5.949}, "sites": [["Te", "3a", 0.2649, 0, "1/3"]], "relaxed_in": "r²SCAN+rVV10", "starting_structure": "a measured one from the Crystallography Open Database"}, "ground_state": {"method": "r²SCAN+rVV10", "program": "our DFT code", "energy_above_hull_meV_per_atom": 0, "magnetic_order": "none"}, "notes_on_the_results": {"notes": ["Charges from +2 to −2 were calculated, in a supercell of 54 atoms whose images lie 13.4 Å apart. There, at one mean-value k-point, away from Γ, VASP relaxed 17 defect structures with PBEsol, and then, with r²SCAN+rVV10, the best at each charge that the defect held. A relaxation stops, often at its first step in the second functional, once it is predicted to gain under 4 meV more in the first or 8 meV in the second, and that gain is counted. One that runs out of steps may have up to 50 meV left. The size correction (after Kumagai and Oba) uses a static permittivity of 38 to 54 by axis. Across a direct gap of only 0.34 eV that permittivity may be too large, and so the correction too small.", "VASP then relaxed the perfect cell and two of the defect's structures in DD-RSH-CAM, on the same lattice but without dispersion forces. The perfect cell's atoms moved by up to 0.01 Å, which gained 0.04 eV, and the defect's structures were given the same moves beforehand. The valence-band top is the perfect cell's highest level, moved by r²SCAN's step from its k-point to the true top. The gap of 0.45 eV is DD-RSH-CAM's by our DFT code on r²SCAN's structure, plus the 0.04 eV by which relaxing widened it at the cell's k-point. These values leave out spin–orbit coupling, which narrows the ground state's gap by 0.18 eV. DD-RSH-CAM's share of exact exchange falls from 100% at short range to 3% at long range, which is the inverse of the crystal's electronic permittivity, and is half way between at 0.4 Å.", "With r²SCAN+rVV10, VASP also relaxed the states that are stable or nearly so in a larger supercell, of 117 atoms whose images lie 17.2 Å apart, and corrected them likewise. That changed their energies by −0.04 eV at 0. DD-RSH-CAM wasn't run in that cell, and its energies at those charges are given the same changes.", "The defect is neutral at every Fermi level, with no level found in the gap. No positive state was found to be stable in the gap. No negative state was found to be stable in the gap (though the crossing (0/−1) lies only 0.36 eV inside the conduction band).", "Counting from the valence-band top, the study from r²SCAN+rVV10's energies, in HSE06's gap of 0.6 eV, has no level in the gap.", "At a charge of 0, it has 2 Te at 2.59 to 2.65 Å, where Te had 2 Te at 2.84 Å.", "The defect's own relaxation in DD-RSH-CAM gained 0.00 eV at 0 and 0.01 eV at −1.", "The remaining notes are on the crystal's structure and ground state.", "Learned potentials relaxed some other structures of this formula and put them higher, and DFT didn't calculate them, so one may still be lower.", "In r²SCAN+rVV10, a gap as narrow as this crystal's is often half the real one, or less."]}, "run_times": {"this_property": ["Our DFT code, r²SCAN DFPT permittivity and Born charges with their ground state (3 atoms, 525 k-points, 972-point k-mesh for the density and further k-points of its own for the field's response): 2.1 min on 4 vCPUs (Intel Xeon 6975P-C).", "Our DFT code, RPA@r²SCAN dielectric matrix at one q-point with its ground state (3 atoms, 9 k-points, 922 empty bands, 150 eV screening cutoff): 13 s on 16 vCPUs (AMD EPYC).", "Our DFT code, DD-RSH-CAM single point (3 atoms, 144 k-points): 19 s on 16 vCPUs (AMD EPYC).", "Our DFT code, DD-RSH-CAM's screened stand-in single point with band energies (3 atoms, 144 k-points, bands at 3 k-points): 31 s on 16 vCPUs (AMD EPYC).", "Our DFT code, r²SCAN single point, 2 runs (3 atoms): 4 s (100 k-points) and 4 s (525 k-points) on 4 vCPUs.", "Our DFT code, r²SCAN single point with band energies, 5 runs (3 atoms): from 6 s (288 k-points, bands at 14 k-points) to 12 s (288 k-points, bands at 132 k-points) on 4 vCPUs, summing to 43 s.", "Our DFT code, HSE06 single point with band energies (3 atoms, 144 k-points, bands at 3 k-points): 27 s on 16 vCPUs (AMD EPYC).", "Our DFT code, r²SCAN DFPT Γ-point phonons, permittivity and Born charges with their ground state (3 atoms, 525 k-points, 972-point k-mesh for the density and further k-points of its own for the field's response): 2.9 min on 4 vCPUs (Intel Xeon Platinum 8259CL).", "pydefect, finite-size charge corrections, 18 runs: 2 to 3 s each on 4 vCPUs (AMD EPYC), summing to 37 s.", "Its runs, timed or not, include those on the perfect crystal, and the semilocal search for the defect's structures."]}}